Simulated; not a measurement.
{"formula": "Sr2MgPt4Sb3", "space_group": "P-4m2", "property": "orbital make-up of the electronic states", "method": {"name": "r²SCAN, with Löwdin's projections of the states", "program": "our DFT code", "known_error": "In our tests on 61 crystals, our DFT code and VASP agreed within 0.05 eV on a centre and 1 point on a share nine times in ten, but another choice of orbitals often changes a share by 10 to 60% of itself, and typically moves a centre by 0.1 eV, or by 0.3 for an early metal's d and 0.7 for a metal's p."}, "notes": ["Our DFT code projects the states on free atoms' orbitals, made orthogonal by Löwdin's method, and our own script averages over energy, so counts and shares are approximate.", "A shell's centre is the mean energy of the middle 80% of its filled states, over all its element's atoms, and its marks are the means around their 10% and 90% points. Its count includes its share of the bonds, so a formally empty shell has one too.", "Energies are from the Fermi level, and states are counted down to −12 eV, or −17 for Sb 5s and Sb 5p. A shell may have gaps between its marks, so its centre is a mean and needn't be a level. Weight in a distant band can pull a mark far out, and the centre too.", "Densities of states are of both spins, and are converged to about 5%, except beside narrow peaks and in dips. Those at the Fermi level are averaged over about 0.1 eV, so beside a steep edge they take in its tail.", "The rest of the states lies in shells that aren't named, such as most elements' outer s, or in no orbital, as between the atoms. Most metals' empty p shells aren't projected on, so their neighbours' counts and shares take in part of that weight.", "The empty d shell of Sr is projected on for the shares, and not for the counts.", "The d shell of Sr is wide enough to take in part of the neighbours' states, so its weight at the Fermi level can be too high.", "These states are calculated without spin–orbit coupling, which would split Pt 5d and Sb 5p."], "structure": {"cell": {"a": 4.599, "c": 10.737}, "sites": [["Sr", "2g", 0, 0.5, 0.2579], ["Mg", "1a", 0, 0, 0], ["Pt", "1c", 0.5, 0.5, 0.5], ["Pt", "1d", 0, 0, 0.5], ["Pt", "2g", 0, 0.5, 0.8728], ["Sb", "1b", 0.5, 0.5, 0], ["Sb", "2g", 0, 0.5, 0.6287]], "relaxed_in": "r²SCAN", "starting_structure": "a calculated one from the Alexandria database"}, "values": {"filled_shells": {"Pt 5d": {"electrons_per_atom": 9.3, "centre_eV": -3.49, "lower_mark_eV": -5.1, "upper_mark_eV": -1.8}, "Sb 5s": {"electrons_per_atom": 1.7, "centre_eV": -10.24, "lower_mark_eV": -11.2, "upper_mark_eV": -4.0}, "Sb 5p": {"electrons_per_atom": 3.8, "centre_eV": -3.94, "lower_mark_eV": -6.2, "upper_mark_eV": -0.7}}, "states_at_the_fermi_level_per_eV_per_atom": 0.4, "mean_states_per_eV_per_atom_in_ranges_from_the_fermi_level": {"−1.5 to 0 eV": 0.5, "−0.3 to 0 eV": 0.4, "0 to 0.3 eV": 0.42, "0 to 1.5 eV": 0.35}, "shares_at_the_fermi_level_percent": {"Sb 5p": 31, "Pt 5d": 31, "Sr 4d": 18, "Sb 5s": 3, "the rest": 17}, "states_at_the_fermi_level_per_eV_per_atom_of_its_element": {"Sr 4d": 0.37, "Pt 5d": 0.31, "Sb 5s": 0.045, "Sb 5p": 0.41}}, "ground_state": {"method": "r²SCAN", "program": "our DFT code", "energy_above_hull_meV_per_atom": 24, "magnetic_order": "none"}, "notes_on_the_results": {"notes": ["Within 1.5 eV of the Fermi level the density of states, per eV and atom and averaged over about 0.1 eV, is highest (0.72) at −0.95 eV. It stays above half of that from −1.88 to +0.53 eV, which reaches beyond those 1.5 eV. Within 1.5 eV of the Fermi level it is lowest (0.24) at the upper end of that range."]}, "run_times": {"this_property": ["Our DFT code, r²SCAN single point with density of states, 2 runs (10 atoms, 256 k-points, 1,176-point k-mesh for the density of states): 39 to 43 s each on 16 vCPUs (AMD EPYC).", "Of these, the runs added for the analysis of the shells (methods run: r²SCAN) used 10 vCPU-minutes.", "Of these, the runs added for the analysis of the Fermi level (methods run: r²SCAN) used 11 vCPU-minutes.", "A calculation may also rest on runs that weren't added for it."]}}